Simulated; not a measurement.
{"material": "Rh₂Sn on 3C-SiC(110)", "family": "contacts to silicon carbide", "design": {"semiconductor": "3C-SiC", "face": "(110)", "contact": "Rh2Sn"}, "name": "Rh₂Sn on 3C-SiC(110)", "semiconductor": "3C-SiC", "semiconductor_face": "(110)", "contact": "Rh2Sn", "contact_structure": "relaxed from COD 1522864", "contact_space_group": "Pnma", "spin": "none, so any magnetic order is left out", "terminating_element": null, "segregated_element": null, "method": "Periodic cells of alternating semiconductor and contact, each with two interfaces and its own orientation of the contact, which takes the strain. The learned potential PET-MAD chose each cell's endings and arrangement. Our DFT code then relaxed all but the semiconductor's middle in r²SCAN (PAW, 480 eV). A barrier joins r²SCAN's Fermi level to the bulk's HSE06 band edges through the electrostatic potential in that middle, with spin–orbit coupling in the valence edge. It and the interface energy are means of the cell's two interfaces. The interface energy is against the bulk semiconductor and the strained contact, whose strain energy is the learned potential's, at the chemical potentials given, which are in the middle of any range that is left free, and against the pure element for any added atoms. That with no reservoir has each cell at the potentials that favour it least, of those that the two crystals allow. A relaxation has settled once its forces are under 0.12 eV/Å and the next step promises under 0.03 eV, or once they are under 0.35 eV/Å and two steps have gained under 0.03 eV.", "check_against_measurements": {"summary": "This method failed its comparison with measurements on such contacts. Against 8 published barriers of cleanly laid or reacted contacts on bare 6H-SiC, it was 0.39 eV off (root mean square), and 0.18 eV too high on average. Seven more, on oxygen-covered 3C-SiC, were 0.71 eV too low. Over all 15, the difference between two contacts was 0.51 eV off, which is worse than the 0.41 eV of predicting none, and had the right sign in only 12 of 23 pairs that differ by 0.2 eV or more. Most compounds, and interface energies, are unchecked. The calculated gaps are 0.11 to 0.14 eV under the measured ones in Hara's thesis (Kyoto University). So these values are this method's, and aren't known to be a real contact's.", "properties": {}}, "notes": ["with one cell, the barrier is that of the arrangement found, and another search could give a different one", "every interface is clean and at 0 K; the search lets the outer 3 to 4 Å of each crystal mix, which for a reactive metal can take up most or all of the contact, as that may be only 11 Å thick", "the search is short and can miss the lowest arrangement, and the barriers have no image lowering or band bending", "the k-mesh is shifted to leave out the zone's centre, so states at a band's very edge aren't sampled; a negative barrier means that the Fermi level lies in the band, and its size is rough", "VASP supplied the band edges' small steps from the k-mesh to the true extrema, and the spin–orbit shift"], "electron_barrier_eV": 0.79, "hole_barrier_eV": 1.43, "hse06_band_gap_eV": 2.22, "interface_energy_J_per_m2": 1.2, "interface_energy_with_no_reservoir_J_per_m2": 1.62, "values_are": "means over the cells", "cells_without_a_result": 0, "barrier_standard_error_eV": 0.27, "barrier_standard_error_is": "from the 0.27 eV by which such a contact's cells usually scatter", "chemical_potentials_against_the_elements_eV": {"Si": -0.36, "C": -0.36, "Rh": -0.31, "Sn": -0.62}, "cells": [{"contact_face": "(010)", "contact_strains_percent": [-3.9, -6.3], "area_angstrom2": 40.2, "formula": "C38Rh29Si43Sn14", "electron_barrier_eV": 0.79, "hole_barrier_eV": 1.43, "interface_energy_J_per_m2": 1.2, "k_mesh": [6, 4, 1], "largest_force_eV_per_angstrom": 0.094, "relaxation_settled": true, "thickest_mixed_layer_angstrom": 0.5, "contact_atoms": 43, "contact_atoms_over_3.6_angstrom_from_the_semiconductors": 31, "structure_from_the_learned_potential": {"lattice_angstrom": [[3.079, 4.354, 0.0], [-6.157, 4.354, 0.0], [1.302, -0.706, 38.792]], "species": ["Rh", "Rh", "Rh", "Sn", "Rh", "Sn", "Rh", "Sn", "Sn", "Rh", "Rh", "Si", "Rh", "Rh", "Si", "Si", "Si", "C", "Si", "Si", "C", "C", "C", "Si", "C", "C", "Si", "Si", "Si", "C", "Si", "C", "Si", "C", "Si", "C", "Si", "C", "Si", "C", "Si", "C", "Si", "C", "Si", "C", "Si", "C", "Si", "C", "Si", "C", "Si", "C", "Si", "C", "Si", "C", "Si", "C", "Si", "C", "Si", "C", "Si", "C", "Si", "C", "Si", "C", "Si", "C", "Si", "C", "Si", "C", "Si", "C", "Si", "C", "Si", "Si", "C", "C", "C", "Si", "C", "C", "Si", "Si", "Si", "C", "Si", "Si", "Rh", "Rh", "Rh", "Rh", "Sn", "Sn", "Sn", "Sn", "Rh", "Rh", "Rh", "Rh", "Rh", "Rh", "Sn", "Rh", "Sn", "Rh", "Sn", "Sn", "Rh", "Rh", "Rh", "Rh", "Rh", "Rh", "Sn", "Rh", "Sn", "Rh"], "cartesian_positions_angstrom": [[1.332, 5.265, -15.232], [-1.429, 5.869, -15.3], [-4.262, 6.427, -15.146], [-0.384, 3.339, -15.051], [-2.992, 3.704, -14.999], [-5.597, 4.021, -15.049], [0.036, 1.513, -13.183], [-2.769, 1.881, -13.031], [-2.958, 5.572, -13.003], [1.874, 3.569, -12.696], [-4.601, 3.633, -12.128], [0.793, 2.178, -11.184], [-1.425, 5.709, -10.733], [-1.526, 1.306, -10.766], [-2.924, 8.527, -10.154], [-0.03, 4.097, -10.033], [-3.185, 4.314, -10.116], [-4.636, 5.458, -9.864], [-1.529, 6.515, -8.516], [-1.552, 2.172, -8.535], [-3.08, 7.596, -8.49], [-3.089, 3.282, -8.498], [0.0, 3.247, -8.376], [-4.618, 6.531, -8.382], [-1.541, 5.442, -6.947], [-1.543, 1.091, -6.956], [0.002, 0.005, -6.953], [-0.003, 4.366, -6.91], [-3.079, 4.35, -6.942], [-4.614, 5.432, -6.882], [-1.543, 6.534, -5.399], [-3.076, 3.262, -5.397], [-4.618, 6.532, -5.371], [-3.082, 7.623, -5.398], [-1.536, 2.176, -5.401], [-0.0, 3.269, -5.375], [-3.079, 4.354, -3.848], [-1.539, 5.442, -3.848], [-6.157, 4.354, -3.848], [-4.618, 5.442, -3.848], [0.0, 4.354, -3.848], [-1.539, 1.088, -3.848], [-1.539, 6.531, -2.309], [-3.079, 3.265, -2.309], [-4.618, 6.531, -2.309], [-3.079, 7.619, -2.309], [-1.539, 2.177, -2.309], [0.0, 3.265, -2.309], [-3.079, 4.354, -0.77], [-1.539, 5.442, -0.77], [-6.157, 4.354, -0.77], [-4.618, 5.442, -0.77], [0.0, 4.354, -0.77], [-1.539, 1.088, -0.77], [-1.539, 6.531, 0.77], [-3.079, 3.265, 0.77], [-4.618, 6.531, 0.77], [-3.079, 7.619, 0.77], [-1.539, 2.177, 0.77], [0.0, 3.265, 0.77], [-3.079, 4.354, 2.309], [-1.539, 5.442, 2.309], [-6.157, 4.354, 2.309], [-4.618, 5.442, 2.309], [0.0, 4.354, 2.309], [-1.539, 1.088, 2.309], [-1.539, 6.531, 3.848], [-3.079, 3.265, 3.848], [-4.618, 6.531, 3.848], [-3.079, 7.619, 3.848], [-1.539, 2.177, 3.848], [0.0, 3.265, 3.848], [-3.081, 4.357, 5.369], [-1.54, 5.437, 5.37], [-6.158, 4.349, 5.411], [-4.622, 5.446, 5.397], [0.002, 4.351, 5.402], [-1.536, 1.084, 5.39], [-1.536, 6.534, 6.886], [-3.078, 3.258, 6.885], [-1.533, 2.174, 6.92], [1.527, 2.178, 6.95], [0.002, 3.272, 6.97], [-3.083, 7.606, 6.974], [-1.546, 5.406, 8.385], [-3.09, 4.371, 8.402], [-4.637, 5.41, 8.448], [-1.509, 1.079, 8.468], [0.014, 4.362, 8.552], [-3.085, 8.655, 8.595], [-1.509, 6.583, 9.784], [-3.082, 3.22, 9.774], [-1.54, 2.323, 9.859], [-4.608, 6.176, 10.134], [0.154, 3.527, 10.761], [-3.104, 7.708, 10.817], [-3.292, 2.518, 11.782], [-4.595, 5.294, 12.261], [-1.933, 4.813, 12.256], [-1.179, 0.99, 12.282], [1.074, 2.611, 14.211], [-4.292, 3.394, 14.181], [-1.64, 2.944, 14.413], [-0.069, 5.111, 14.153], [-2.8, 5.691, 14.631], [-0.373, 0.296, 14.642], [0.218, 3.49, 16.516], [-3.613, 2.354, 16.491], [-2.084, 4.596, 16.861], [-3.221, 7.329, 16.891], [-1.296, 1.255, 16.866], [-4.724, 5.136, 16.66], [1.185, 2.796, 18.921], [-4.513, 3.089, 18.89], [-1.678, 2.936, 18.924], [-0.142, 5.11, 19.13], [-3.154, 5.336, 19.17], [-0.16, 0.551, 19.155], [0.042, 3.151, 21.253], [-3.424, 2.767, 21.24], [-1.881, 4.892, 21.403], [-3.221, 7.309, 21.242], [-1.498, 1.035, 21.333], [-4.754, 5.133, 21.565]]}, "structure_relaxed_in_r2scan": {"lattice_angstrom": [[3.079, 4.354, 0.0], [-6.157, 4.354, 0.0], [1.325, -0.648, 38.836]], "species": ["Rh", "Rh", "Rh", "Sn", "Rh", "Sn", "Rh", "Sn", "Sn", "Rh", "Rh", "Si", "Rh", "Rh", "Si", "Si", "Si", "C", "Si", "Si", "C", "C", "C", "Si", "C", "C", "Si", "Si", "Si", "C", "Si", "C", "Si", "C", "Si", "C", "Si", "C", "Si", "C", "Si", "C", "Si", "C", "Si", "C", "Si", "C", "Si", "C", "Si", "C", "Si", "C", "Si", "C", "Si", "C", "Si", "C", "Si", "C", "Si", "C", "Si", "C", "Si", "C", "Si", "C", "Si", "C", "Si", "C", "Si", "C", "Si", "C", "Si", "C", "Si", "Si", "C", "C", "C", "Si", "C", "C", "Si", "Si", "Si", "C", "Si", "Si", "Rh", "Rh", "Rh", "Rh", "Sn", "Sn", "Sn", "Sn", "Rh", "Rh", "Rh", "Rh", "Rh", "Rh", "Sn", "Rh", "Sn", "Rh", "Sn", "Sn", "Rh", "Rh", "Rh", "Rh", "Rh", "Rh", "Sn", "Rh", "Sn", "Rh"], "cartesian_positions_angstrom": [[1.351, 5.213, -15.22], [-1.418, 5.836, -15.34], [-4.268, 6.393, -15.204], [-0.397, 3.295, -15.089], [-2.99, 3.688, -14.936], [-5.584, 3.977, -15.14], [0.096, 1.454, -13.198], [-2.756, 1.87, -13.034], [-2.974, 5.554, -13.017], [1.89, 3.515, -12.743], [-4.617, 3.592, -12.111], [0.782, 2.196, -11.196], [-1.458, 5.705, -10.711], [-1.508, 1.326, -10.764], [-2.92, 8.566, -10.138], [-0.03, 4.13, -10.01], [-3.197, 4.308, -10.119], [-4.613, 5.494, -9.87], [-1.534, 6.515, -8.496], [-1.557, 2.168, -8.529], [-3.075, 7.604, -8.488], [-3.096, 3.277, -8.498], [0.002, 3.245, -8.377], [-4.613, 6.541, -8.373], [-1.542, 5.437, -6.944], [-1.543, 1.091, -6.953], [0.003, 0.011, -6.945], [-0.0, 4.362, -6.902], [-3.081, 4.352, -6.936], [-4.612, 5.437, -6.881], [-1.543, 6.534, -5.398], [-3.076, 3.26, -5.396], [-4.617, 6.534, -5.37], [-3.081, 7.623, -5.398], [-1.536, 2.177, -5.4], [0.0, 3.267, -5.372], [-3.079, 4.354, -3.848], [-1.539, 5.442, -3.848], [-6.157, 4.354, -3.848], [-4.618, 5.442, -3.848], [0.0, 4.354, -3.848], [-1.539, 1.088, -3.848], [-1.539, 6.531, -2.309], [-3.079, 3.265, -2.309], [-4.618, 6.531, -2.309], [-3.079, 7.619, -2.309], [-1.539, 2.177, -2.309], [0.0, 3.265, -2.309], [-3.079, 4.354, -0.77], [-1.539, 5.442, -0.77], [-6.157, 4.354, -0.77], [-4.618, 5.442, -0.77], [0.0, 4.354, -0.77], [-1.539, 1.088, -0.77], [-1.539, 6.531, 0.77], [-3.079, 3.265, 0.77], [-4.618, 6.531, 0.77], [-3.079, 7.619, 0.77], [-1.539, 2.177, 0.77], [0.0, 3.265, 0.77], [-3.079, 4.354, 2.309], [-1.539, 5.442, 2.309], [-6.157, 4.354, 2.309], [-4.618, 5.442, 2.309], [0.0, 4.354, 2.309], [-1.539, 1.088, 2.309], [-1.539, 6.531, 3.848], [-3.079, 3.265, 3.848], [-4.618, 6.531, 3.848], [-3.079, 7.619, 3.848], [-1.539, 2.177, 3.848], [0.0, 3.265, 3.848], [-3.081, 4.358, 5.374], [-1.54, 5.438, 5.369], [-6.16, 4.351, 5.409], [-4.622, 5.444, 5.394], [0.001, 4.354, 5.4], [-1.537, 1.086, 5.388], [-1.538, 6.538, 6.884], [-3.079, 3.262, 6.892], [-1.534, 2.18, 6.917], [1.529, 2.178, 6.943], [0.003, 3.27, 6.96], [-3.085, 7.608, 6.963], [-1.548, 5.413, 8.377], [-3.093, 4.377, 8.413], [-4.64, 5.411, 8.449], [-1.513, 1.08, 8.462], [0.006, 4.368, 8.527], [-3.084, 8.653, 8.574], [-1.51, 6.561, 9.798], [-3.084, 3.212, 9.781], [-1.527, 2.316, 9.872], [-4.623, 6.193, 10.127], [0.163, 3.583, 10.74], [-3.107, 7.715, 10.809], [-3.293, 2.492, 11.792], [-4.592, 5.288, 12.278], [-1.929, 4.776, 12.219], [-1.182, 0.949, 12.274], [1.007, 2.529, 14.241], [-4.252, 3.453, 14.2], [-1.66, 2.936, 14.44], [-0.067, 5.077, 14.117], [-2.753, 5.769, 14.602], [-0.431, 0.18, 14.638], [0.23, 3.53, 16.541], [-3.618, 2.294, 16.491], [-2.125, 4.582, 16.82], [-3.215, 7.31, 16.933], [-1.246, 1.26, 16.836], [-4.719, 5.119, 16.609], [1.204, 2.808, 18.945], [-4.519, 3.082, 18.887], [-1.662, 2.942, 18.83], [-0.125, 5.117, 19.173], [-3.155, 5.314, 19.195], [-0.152, 0.574, 19.174], [-0.025, 3.116, 21.244], [-3.318, 2.847, 21.186], [-1.808, 4.989, 21.401], [-3.211, 7.326, 21.247], [-1.515, 0.972, 21.366], [-4.748, 5.145, 21.573]]}}], "notes_on_the_results": {"notes": ["the search could add or remove atoms at the chemical potentials given, as if from a reservoir, and the interface energy includes what that gained; had the two crystals been their only source, with pure elements left over, the same cells would give 1.62 J/m², or less if those elements reacted in turn"]}, "run_times": ["structure search with the learned potential PET-MAD (124 atoms): 902 s on 16 vCPUs (AMD EPYC).", "r²SCAN relaxation in our DFT code (124 atoms): 144 s on 16 vCPUs (AMD EPYC).", "r²SCAN single point in our DFT code (124 atoms): 374 s on 16 vCPUs (AMD EPYC)."]}